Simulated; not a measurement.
{"formula": "ScMnP", "space_group": "Pnma", "property": "relaxed structure and formation energy", "method": {"name": "r²SCAN", "program": "dft", "known_error": "On magnetic metals in our tests, it missed measured formation enthalpies by 0.08 eV per atom and volumes by 2% on average. Its competing phases and elements may have used any of our builds. Put on one zero, their energies agreed within 0.13 meV per atom in nine of ten, but about one magnetic run in fifty ended in another state."}, "notes": ["A learned potential took the relaxation's first steps, and DFT finished it. No distortion of lower symmetry was looked for, except any that an order of spins or orbitals brings, so the crystal may be unstable against one.", "The hull is built from a list of measured and predicted phases of these elements, in the same method. Most of those were relaxed by a learned potential and then loosely by DFT, which in a few left the potential's cell as it was.", "In our tests the cohesive energies of 22 transition metals missed by 0.4 eV per atom on average, and a compound carries its elements' errors in proportion.", "The states at the Fermi level are averaged over about 0.1 eV.", "Our list of phases has no other structure of this formula, so none was compared.", "r²SCAN can give a metal moments that are too large, or that the real one lacks, and can choose the wrong order.", "r²SCAN's large moments on Mn made several metals' volumes over 5% too large in our tests."], "structure": {"cell": {"a": 6.549, "b": 3.723, "c": 7.543}, "sites": [["Sc", "4c", 0.0361, 0.25, 0.1731], ["Mn", "4c", 0.1327, 0.25, 0.5563], ["P", "4c", 0.2572, 0.25, 0.8688]], "relaxed_in": "r²SCAN", "before_relaxation": {"source": "a calculated one from the Open Quantum Materials Database", "space_group": "Pnma", "cell": {"a": 6.391, "b": 3.619, "c": 7.393}, "sites": [["Sc", "4c", 0.0296, 0.25, 0.1741], ["Mn", "4c", 0.138, 0.25, 0.559], ["P", "4c", 0.2742, 0.25, 0.8722]]}}, "values": {"formation_energy_eV_per_atom": -1.103, "energy_above_hull_meV_per_atom": 26, "cohesive_energy_eV_per_atom": 4.65, "band_gap_eV": 0.0, "states_at_fermi_level_per_eV_per_atom": 0.26, "unenhanced_sommerfeld_coefficient_mJ_per_K2_per_mol_of_atoms": 0.6, "density_g_per_cm3": 4.73, "volume_Å3_per_atom": 15.32, "magnetic_order": "ferromagnetic", "kind_of_order_is_decided_in_this_method": true, "net_moment_μB_per_formula_unit": 2.98, "dimensions_of_bonding": 3, "is_polar": false, "nearest_neighbours_Å": {"Mn–P": 2.45, "Sc–P": 2.69}, "neighbours": {"Sc": "5 P (2 at 2.69, 1 at 2.71 and 2 at 2.73 Å), 6 Mn at 2.96 to 3.16 Å and 4 Sc (2 at 3.24 and 2 at 3.47 Å)", "Mn": "4 P (2 at 2.45, 1 at 2.49 and 1 at 2.52 Å), 2 Mn at 2.68 Å and 6 Sc at 2.96 to 3.16 Å [MnP₄ tetrahedron, angles 96 to 117°]", "P": "4 Mn (2 at 2.45, 1 at 2.49 and 1 at 2.52 Å) and 5 Sc (2 at 2.69, 1 at 2.71 and 2 at 2.73 Å)"}, "lowest_mixture_of_other_formulas": [{"formula": "ScP", "space_group": "Fm-3m", "share_of_atoms": 0.667, "formation_energy_eV_per_atom": -1.693, "structure_is_from": "the Materials Project"}, {"formula": "Mn", "share_of_atoms": 0.333}], "energy_above_that_mixture_meV_per_atom": 26}, "notes_on_the_results": {"notes": ["Through its 5 P, Sc shares edges with 6 Sc and 6 Mn, and corners with 8 Sc (Sc–P–Sc 136 to 139°) and 8 Mn. Through its 4 P, Mn shares edges with 6 Sc and 2 Mn, and corners with 8 Sc and 8 Mn (Mn–P–Mn 99 to 130°).", "The formation energy is relative to hcp Sc (ferromagnetic in r²SCAN, unlike the real metal; the moments lower that metal by about 40 meV per Sc atom), antiferromagnetic δ-Mn (lower in r²SCAN than its usual form) and black P (measured enthalpies usually start from red P or else from white P, which lies higher).", "The relaxed crystal is itself among the listed phases, one built by analogy with a form of ScNiP.", "It has no gap, as the valence and conduction bands overlap, by at least 0.48 eV."]}, "run_times": {"relaxation_and_ground_state": ["The learned potential PET-OMat, first guess at the structure, which DFT may not use (12 atoms): 8 s on 4 vCPUs (AMD EPYC).", "r²SCAN single point (12 atoms, 60 k-points, spin-polarised): 13 s on 4 vCPUs (AMD EPYC).", "r²SCAN single point, 17 runs (spin-polarised): from 7 s (12 atoms, 270 k-points, light settings) to 31 s (24 atoms, 144 k-points, light settings) on 16 vCPUs (AMD EPYC), summing to 4.8 min.", "r²SCAN relaxation, 4 runs (12 atoms, spin-polarised): from 19 s (250 k-points, 6 steps) to 32 s (216 k-points, 6 steps) on 16 vCPUs (AMD EPYC), summing to 1.7 min.", "r²SCAN single point with band energies, 5 runs (12 atoms, 480 k-points, spin-polarised): from 16 s (bands at 17 k-points) to 31 s (bands at 346 k-points) on 16 vCPUs, summing to 2.0 min.", "Together these used 2.3 vCPU-hours."]}}